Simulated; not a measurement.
{"formula": "DyIrSi3", "space_group": "I4mm", "property": "Seebeck coefficient against doping and temperature", "of": {"carriers": "electrons"}, "method": {"name": "Boltzmann equation at a constant relaxation time, on HSE06's bands without spin–orbit coupling, as our own script fitted them to its levels and r²SCAN's", "program": "Our DFT code and BoltzTraP2 26.3.1", "known_error": "In our tests on five undoped semimetals at 300 K, it had the wrong sign in two, and missed the measured coefficients by 8 to 79 μV/K, while it gave another, Fe₂VAl, a false gap of about 1 eV. In later tests with our DFT code on ScAs and WSi₂, whose bands overlap by over 1 eV, it had the right signs, and missed their small coefficients by up to 7 μV/K. Our only test on a doped crystal whose bands overlap by over 0.1 eV in r²SCAN was Cu₃SbSe₄, which is really a semiconductor, and there it missed measured coefficients by up to 370 μV/K. Those tests were with spin–orbit coupling."}, "notes": ["Each mass is that of one parabolic band with as many electrons and the same conductivity or Seebeck coefficient. Those are of the electrons alone, and count the undoped crystal's own among them.", "The values without an axis are for grains of all orientations side by side.", "While one sign of carrier conducts, the coefficient depends on how the relaxation time changes with energy, and not on its length. The second set of values has scattering in proportion to the density of states, which in doped crystals missed measurements by more, nearly always falling short, and sometimes had the wrong sign. Among undoped semimetals it had the measured sign in CoSi, NbP, NbAs, TaAs and ScAs, but on r²SCAN's bands not in Fe₂VAl.", "Doping only moves the Fermi level in the static crystal's bands, which is crude at 10²¹ per cm³. Phonon drag and polarons are left out, and whether the crystal can be so doped or so heated isn't calculated.", "The remaining notes are on the crystal's structure and ground state.", "A real form can lie above another if it is made at high pressure or temperature. DFT can also misrank two forms, as r²SCAN puts rutile above anatase, and hcp Co above bcc.", "Dy is calculated as trivalent, with its 4f electrons held in the core, so their moment and levels are left out. Its PAW file is pslibrary's, regenerated with an added f projector that was set by agreement with VASP.", "The ground state's values with spin–orbit coupling are our DFT code's without it, plus the changes that VASP finds in r²SCAN, since our DFT code can't add it with our PAW files that hold 4f electrons in the core."], "caution": "Some of these results are doubtful; see the notes after them.", "structure": {"cell": {"a": 4.166, "c": 9.775}, "sites": [["Dy", "2a", 0, 0, 0], ["Ir", "2a", 0, 0, 0.3449], ["Si", "2a", 0, 0, 0.5822], ["Si", "4b", 0, 0.5, 0.2323]], "relaxed_in": "r²SCAN", "starting_structure": "a calculated one from the Materials Project"}, "values": {"net_doping_per_cm3": [1e+18, 1e+19, 1e+20, 1e+21], "seebeck_coefficient_microvolt_per_K": {"300 K": [2, 2, 2, 3], "600 K": [4, 4, 4, 4], "900 K": [5, 5, 5, 4]}, "seebeck_coefficient_with_scattering_by_density_of_states_microvolt_per_K": {"300 K": [6, 6, 6, 6], "600 K": [9, 10, 10, 13], "900 K": [12, 12, 12, 16]}, "seebeck_coefficient_by_axis_microvolt_per_K": {"a": {"300 K": [2, 2, 2, 2], "600 K": [3, 3, 3, 2], "900 K": [2, 2, 2, 1]}, "c": {"300 K": [3, 3, 3, 4], "600 K": [6, 6, 7, 8], "900 K": [10, 10, 10, 12]}}, "conductivity_over_relaxation_time_1e18_per_ohm_m_s": {"300 K": [410, 410, 410, 400], "600 K": [410, 410, 410, 400], "900 K": [410, 410, 410, 400]}, "conductivity_over_relaxation_time_by_axis_1e18_per_ohm_m_s": {"a": {"300 K": [410, 410, 410, 400], "600 K": [410, 410, 410, 400], "900 K": [410, 410, 410, 410]}, "c": {"300 K": [400, 400, 400, 390], "600 K": [400, 400, 400, 390], "900 K": [400, 400, 400, 380]}}, "undoped_seebeck_coefficient_microvolt_per_K": {"300 K": 2, "600 K": 4, "900 K": 5}, "undoped_seebeck_coefficient_with_scattering_by_density_of_states_microvolt_per_K": {"300 K": 6, "600 K": 9, "900 K": 12}, "undoped_seebeck_coefficient_by_axis_microvolt_per_K": {"a": {"300 K": 2, "600 K": 3, "900 K": 2}, "c": {"300 K": 3, "600 K": 6, "900 K": 10}}, "undoped_conductivity_over_relaxation_time_1e18_per_ohm_m_s": {"300 K": 410, "600 K": 410, "900 K": 410}, "undoped_conductivity_over_relaxation_time_by_axis_1e18_per_ohm_m_s": {"a": {"300 K": 410, "600 K": 410, "900 K": 410}, "c": {"300 K": 400, "600 K": 400, "900 K": 400}}, "undoped_carriers_of_each_sign_per_cm3": {"300 K": 3.5e+21, "600 K": 3.5e+21, "900 K": 3.5e+21}, "fermi_level_above_the_conduction_band_bottom_eV": {"300 K": [1.35, 1.35, 1.36, 1.43], "600 K": [1.35, 1.35, 1.36, 1.43], "900 K": [1.35, 1.35, 1.36, 1.43]}, "conductivity_mass_in_electron_masses": {"300 K": [0.46, 0.46, 0.47, 0.5], "600 K": [0.46, 0.46, 0.47, 0.5], "900 K": [0.47, 0.47, 0.47, 0.5]}, "seebeck_mass_in_electron_masses": {"300 K": [0.56, 0.56, 0.57, 0.63], "600 K": [0.57, 0.57, 0.57, 0.61], "900 K": [0.58, 0.58, 0.58, 0.61]}, "overlap_of_these_bands_eV": 2.35}, "ground_state": {"method": "r²SCAN", "program": "our DFT code", "energy_above_hull_meV_per_atom": 25, "magnetic_order_without_4f_moments": "none"}, "notes_on_the_results": {"notes": ["The bands are r²SCAN's, corrected by a fit to HSE06's own levels at 80 k-points. Near the edges the fit misses a point that is left out of it by about 7 meV, on average.", "The bands have an overlap of 2.35 eV, against an overlap of 2.03 eV in r²SCAN. A narrow gap or an overlap can change much with the method, and these results with it. The 4f electrons of Dy are held in the core. That leaves out their moments, which would scatter the carriers, and their levels, which may lie in the gap and trap them.", "Within 0.3 eV of their bottom, the conduction bands have minima at a point near k = (0.26, 0.01, 0) (4 valleys). Here k is in the reciprocal axes of the conventional cell. Valleys with a barrier of under 15 meV between them count as one.", "These bands leave out spin–orbit coupling, which our DFT code can't give with the PAW files that we made to hold 4f in the core. It would change the coefficient wherever it splits or moves a band's edge. In VASP's r²SCAN, the bands have an overlap of 1.95 eV with it, and an overlap of 1.90 eV without.", "BoltzTraP2 interpolated the bands from 817 k-points that symmetry leaves distinct, and misses further points in and around the overlap by about 6 meV.", "If the real crystal has a gap, even HSE06 may leave it too narrow or closed, since the structure was relaxed without one, which can move the bonds that set it.", "The undoped crystal's own electrons and holes change the coefficient by 10 μV/K or more up to 10²¹ per cm³ at 300 K, up to 10²¹ at 600 K and up to 10²¹ at 900 K, and the second set's often at heavier doping and lower temperature too. Those values, of which some even have their sign reversed, hang on the overlap, and on giving electrons and holes the same relaxation time.", "The undoped values hang on the overlap, and the coefficient above all on the assumption that electrons and holes have the same relaxation time.", "No doping that was calculated gives the coefficient the carriers' own sign, so they have no power factor.", "The remaining notes are on the crystal's structure and ground state.", "The crystal lies 25 meV per atom above another structure of this formula, one from our own calculations in space group P-6m2."]}, "run_times": {"this_property": ["Our DFT code, r²SCAN single point with band energies, 7 runs (5 atoms, 600 k-points): from 17 s (bands at 12 k-points) to 35 s (bands at 265 k-points) on 4 vCPUs (Intel Xeon), summing to 2.9 min.", "Gaussian-process model of a hybrid's correction to the bands, 4 runs: 2 s each on 4 vCPUs (AMD EPYC), summing to 8 s.", "Our DFT code, HSE06 single point with band energies, 3 runs (5 atoms, 75 k-points, light settings): from 55 s (bands at 28 k-points) to 69 s (bands at 20 k-points) on 16 vCPUs, summing to 3.2 min.", "BoltzTraP2, band interpolation and Boltzmann transport (5 atoms, 6 bands, 817 irreducible k-points): 53 s on 4 vCPUs (AMD EPYC).", "BoltzTraP2, band interpolation and search for valleys (5 atoms, 6 bands, 817 irreducible k-points): 45 s on 4 vCPUs (AMD EPYC).", "Together these used 70 vCPU-minutes."]}}